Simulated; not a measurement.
{"formula": "Ca3O2(SO4)", "space_group": "Cmc2_1", "property": "spin–orbit splittings at the band edges", "method": {"name": "r²SCAN with spin–orbit coupling", "program": "dft", "known_error": "In our tests on 11 semiconductors with no atom heavier than tellurium, r²SCAN's split-off energies were typically 5% under the measured ones (in Carrier and Wei, arXiv:cond-mat/0403409), while its gaps are usually too narrow, and its spin splittings have had only one test against measurement (Sakano et al., arXiv:1205.3005)."}, "notes": ["The bands, and so the gap, were made self-consistent with spin–orbit coupling, with no atom moved.", "Coordinates of k are in the reciprocal axes of the conventional cell.", "The remaining notes are on the crystal's structure and ground state.", "The gap in r²SCAN is typically 20 to 30% too narrow, by our tests."], "structure": {"cell": {"a": 9.112, "b": 11.026, "c": 5.802}, "sites": [["Ca", "4a", 0, 0.0801, 0], ["Ca", "8b", 0.2162, 0.3997, 0.0123], ["S", "4a", 0, 0.3278, 0.5385], ["O", "4a", 0, 0.2912, 0.7887], ["O", "4a", 0, 0.4622, 0.5261], ["O", "8b", 0.1327, 0.28, 0.4233], ["O", "8b", 0.1637, 0.0045, 0.255]], "relaxed_in": "r²SCAN", "starting_structure": "a calculated one from the Alexandria database"}, "values": {"r²SCAN_gap_without_the_coupling_eV": 3.43, "r²SCAN_gap_with_the_coupling_eV": 3.43, "valence_top_at": "near k = (0.5, 0, 0)", "conduction_bottom_at": "Γ", "valence_spin_splitting_meV": 0, "conduction_spin_splitting_meV": 0, "conduction_spin_splitting_coefficient_α_eV_Å": "under 0.05"}, "ground_state": {"method": "r²SCAN", "program": "dft", "energy_above_hull_meV_per_atom": 124, "magnetic_order": "none"}, "notes_on_the_results": {"notes": ["Without the coupling, neither edge is a threefold level that lies clear of the other bands, so no split-off energy is given.", "Spins at the valence edge: the band's two branches lie within 1 meV of each other. The edge is a valley away from the k-points at which time reversal makes them meet, so it has no linear coefficient.", "Spins at the conduction edge: the band's two branches lie within 1 meV of each other. Near Γ they have no splitting that is linear in k, or one with a coefficient under 0.05 eV Å."]}, "run_times": {"this_property": ["r²SCAN+SOC single point with band energies (20 atoms, 36 k-points, with a search for the band edges over many further k-points): 62 s on 16 vCPUs (AMD EPYC)."]}}